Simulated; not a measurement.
{"formula": "Zn3AsP", "space_group": "P2_1/m", "property": "relaxed structure and formation energy", "method": {"name": "r²SCAN", "program": "dft", "known_error": "On compounds other than oxides and halides in our tests, it missed measured formation enthalpies by 0.06 eV per atom and volumes by 1.6% on average. Its competing phases and elements may have used any of our builds. Put on one zero, their energies agreed within 0.13 meV per atom in nine of ten, but about one magnetic run in fifty ended in another state."}, "notes": ["The hull is built from a list of measured and predicted phases of these elements, in the same method. Most of those were relaxed by a learned potential and then loosely by DFT, which in a few left the potential's cell as it was.", "A label such as Zn1 counts that element's sites, in the structure's order.", "Our list of phases has no other structure of this formula, so none was compared."], "caution": "Some of these results are doubtful; see the notes after them.", "values": {"formation_energy_eV_per_atom": -0.163, "energy_above_hull_meV_per_atom": 86, "cohesive_energy_eV_per_atom": 2.3, "band_gap_eV": 0.12, "gap_is_direct": false, "least_direct_gap_eV": 0.16, "density_g_per_cm3": 5.18, "volume_Å3_per_atom": 19.36, "magnetic_order": "none", "dimensions_of_bonding": 3, "is_polar": false, "nearest_neighbours_Å": {"Zn–P": 2.3, "Zn–As": 2.54}, "neighbours": {"Zn1": "1 P at 2.42 Å, 3 As (2 at 2.55 and 1 at 2.57 Å) and 3 Zn (1 at 2.71, 1 at 2.90 and 1 at 3.02 Å) [ZnPAs₃ tetrahedron, angles 99 to 118°]", "Zn2": "1 P at 2.38 Å, 3 As (2 at 2.54 and 1 at 2.57 Å) and 2 Zn at 2.71 and 2.90 Å [ZnPAs₃ tetrahedron, angles 100 to 116°]", "Zn3": "3 P (2 at 2.30 and 1 at 2.56 Å) and 3 Zn (2 at 2.93 and 1 at 3.02 Å)", "As": "6 Zn (2 at 2.54, 2 at 2.55 and 2 at 2.57 Å)", "P": "5 Zn at 2.30 to 2.56 Å"}, "lowest_mixture_of_other_formulas": [{"formula": "Zn3As2", "space_group": "I4_1/acd", "share_of_atoms": 0.5, "formation_energy_eV_per_atom": -0.221, "structure_is_from": "the Materials Project"}, {"formula": "Zn3P2", "space_group": "P4_2/nmc", "share_of_atoms": 0.5, "formation_energy_eV_per_atom": -0.277, "structure_is_from": "the Materials Project"}], "energy_above_that_mixture_meV_per_atom": 86}, "structure": {"cell": {"a": 5.61, "b": 4.101, "c": 8.419, "beta": 91.51}, "sites": [["Zn", "2e", 0.0048, 0.25, 0.3447], ["Zn", "2e", 0.4878, 0.25, 0.3478], ["Zn", "2e", 0.8139, 0.25, 0.006], ["As", "2e", 0.2522, 0.25, 0.606], ["P", "2e", 0.2457, 0.25, 0.1109]], "relaxed_in": "r²SCAN", "before_relaxation": {"source": "a calculated one from the Alexandria database", "space_group": "P2_1/m", "cell": {"a": 5.698, "b": 4.151, "c": 8.416, "beta": 91.44}, "sites": [["Zn", "2e", 0.0058, 0.25, 0.3417], ["Zn", "2e", 0.4899, 0.25, 0.3444], ["Zn", "2e", 0.8099, 0.25, 0.0131], ["As", "2e", 0.2515, 0.25, 0.6053], ["P", "2e", 0.2479, 0.25, 0.1058]]}}, "notes_on_the_results": {"notes": ["DFT reaches this structure both by itself and after a learned potential has taken the relaxation's first steps. No distortion of lower symmetry was looked for, except any that an order of spins or orbitals brings, so the crystal may be unstable against one.", "With a gap as narrow as this crystal's, r²SCAN can put the wrong valley lowest, as it does in Ge.", "Through their 3 As and 1 P, Zn1 and Zn2 each share edges with 4 Zn, and corners with 11 Zn (Zn–P/As–Zn 75 to 162°). Through its 3 P, Zn3 shares edges with 2 Zn, and corners with 8 Zn (Zn–P–Zn 75 to 143°).", "The formation energy is relative to hcp Zn, black As (not its usual form) and black P (measured enthalpies usually start from red P or else from white P, which lies higher).", "No moments survive from a start with parallel spins.", "The band gap is indirect, from a point near k = (0, 0.04, 0) to a point near k = (0.07, 0, −0.11). At their nearest, the two edges' k-points lie 0.12 Å⁻¹ apart. The least direct gap lies at a point near k = (0.05, 0, −0.11). Here k is in the reciprocal axes of the conventional cell.", "In r²SCAN, a gap as narrow as this crystal's is often half the real one, or less."]}, "run_times": {"relaxation_and_ground_state": ["The learned potential PET-MAD, first guess at the structure, which DFT may not use (10 atoms): 11 s on 4 vCPUs (AMD EPYC).", "r²SCAN single point, 7 runs (10 atoms): from 6 s (60 k-points, light settings) to 20 s (256 k-points) on 4 vCPUs (AMD EPYC), summing to 93 s.", "r²SCAN relaxation (10 atoms, 96 k-points, 11 steps): 16 s on 16 vCPUs (AMD EPYC).", "r²SCAN relaxation (10 atoms, 48 k-points, 5 steps): 14 s on 4 vCPUs (AMD EPYC).", "r²SCAN single point with band energies (10 atoms, 120 k-points, bands at 195 k-points): 10 s on 16 vCPUs (AMD EPYC).", "r²SCAN single point with band energies, 4 runs (10 atoms, 120 k-points): from 13 s (bands at 21 k-points) to 15 s (bands at 30 k-points) on 4 vCPUs (AMD EPYC), summing to 58 s.", "Together these used 19 vCPU-minutes."]}}